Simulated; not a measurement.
{"formula": "Sc3As2Te", "space_group": "I4/mmm", "property": "plasma frequency and Fermi velocity", "method": {"name": "r²SCAN", "program": "The DFT code and BoltzTraP2 26.3.1", "known_error": "In our tests on 28 metals, its plasma frequencies missed the measured ones by 13% in the median and were mostly too high, most of all in the magnets Fe and FeSn, at 1.7 and 2.6 times the measured."}, "notes": ["BoltzTraP2 interpolated the bands from 157 irreducible k-points. The sums over the Fermi surface are at 300 K, without spin–orbit coupling. The plasma frequency is Drude's, unscreened. All electrons are taken to have one mean free path λ, which isn't calculated. Correlations that make electrons heavier are left out."], "caution": "The crystal's structure or ground state is in some doubt; see the notes after the results.", "values": {"plasma_frequency_eV": 3.84, "rms_fermi_velocity_1e5_m_per_s": 6.33, "resistivity_times_mean_free_path_1e-16_ohm_m2": 21.5, "lowest_plasma_frequency_eV": 3.72, "highest_plasma_frequency_eV": 3.9, "resistivity_times_mean_free_path_along_best_axis_1e-16_ohm_m2": 20.6, "resistivity_times_mean_free_path_along_worst_axis_1e-16_ohm_m2": 23.7}, "structure": {"cell": {"a": 3.979, "c": 16.777}, "sites": [["Sc", "2a", 0, 0, 0], ["Sc", "4e", 0, 0, 0.3234], ["As", "4e", 0, 0, 0.1644], ["Te", "2b", 0, 0, 0.5]], "relaxed_in": "r²SCAN", "starting_structure": "a calculated one from the Alexandria database"}, "ground_state": {"method": "r²SCAN", "program": "dft", "energy_above_hull_meV_per_atom": 89, "magnetic_order": "none"}, "notes_on_the_results": {"notes": ["The plasma frequency is 3.90 eV in the ab plane and 3.72 along c, with a root mean square of 3.84. On their own k-mesh, these sums have 0.31 states per eV and atom at the Fermi level.", "The resistivity times λ is 20.6 × 10⁻¹⁶ Ω m² in the ab plane and 23.7 along c, with a harmonic mean of 21.5.", "The remaining notes are on the crystal's structure and ground state.", "The crystal lies 89 meV per atom above another structure of this formula, one built by analogy with a form of Sc₃P₂Te, in space group P6_3/mmc."]}, "run_times": {"this_property": ["r²SCAN single point with band energies, 2 runs (6 atoms, 400 k-points): 13 s (bands at 157 k-points) and 15 s (bands at 60 k-points) on 4 vCPUs (AMD EPYC).", "r²SCAN single point with band energies (6 atoms, 400 k-points, bands at 320 k-points): 9 s on 16 vCPUs (AMD EPYC).", "BoltzTraP2, band interpolation and Boltzmann transport, 2 runs (6 atoms, 5 bands): 6 s (60 irreducible k-points) and 6 s (157 irreducible k-points) on 4 vCPUs (AMD EPYC).", "Together these used 5.1 vCPU-minutes."]}}